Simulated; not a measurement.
{"formula": "Na2SnO3", "space_group": "C2/c", "property": "orbital make-up of the electronic states", "method": {"name": "r²SCAN, with Löwdin's projections of the states", "program": "our DFT code", "known_error": "In our tests on 61 crystals, our DFT code and VASP agreed within 0.05 eV on a centre and 1 point on a share nine times in ten, but another choice of orbitals often changes a share by 10 to 60% of itself, and typically moves a centre by 0.1 eV, or by 0.3 for an early metal's d and 0.7 for a metal's p."}, "notes": ["Our DFT code projects the states on free atoms' orbitals, made orthogonal by Löwdin's method, and our own script averages over energy, so counts and shares are approximate.", "A shell's centre is the mean energy of the middle 80% of its filled states, over all its element's atoms, and its marks are the means around their 10% and 90% points. Its count includes its share of the bonds, so a formally empty shell has one too.", "What a shell has below the lowest energy that is counted, as in the 2s bands of N, O and F, is left out, so its count can be short.", "Energies are from the valence-band top, and states are counted down to −12 eV, or −17 for Sn 5s. A shell may have gaps between its marks, so its centre is a mean and needn't be a level. Weight in a distant band can pull a mark far out, and the centre too.", "The shares of the highest filled and the lowest empty state are means over any states that are degenerate with them. Those within 0.3 eV can differ, since a flatter band nearby can outweigh that state.", "These states are calculated without spin–orbit coupling, which would split Sn 5p.", "The remaining notes are on the crystal's structure and ground state.", "The gap in r²SCAN is typically 20 to 30% too narrow, by our tests."], "caution": "Some of these results are doubtful; see the notes after them.", "values": {"filled_shells": {"Sn 5s": {"electrons_per_atom": 0.7, "centre_eV": -5.34, "lower_mark_eV": -6.7, "upper_mark_eV": -4.6}, "Sn 5p": {"electrons_per_atom": 0.9, "centre_eV": -2.82, "lower_mark_eV": -3.5, "upper_mark_eV": -1.6}, "O 2p": {"electrons_per_atom": 5.1, "centre_eV": -1.24, "lower_mark_eV": -3.8, "upper_mark_eV": -0.1}}, "shares_within_0.3_eV_of_the_valence_band_top_percent": {"O 2p": 97, "the rest": 2}, "shares_within_0.3_eV_of_the_conduction_band_bottom_percent": {"Sn 5s": 18, "O 2p": 16, "the rest": 66}, "shares_of_the_highest_filled_state_percent": {"O 2p": 98, "the rest": 2}, "shares_of_the_lowest_empty_state_percent": {"Sn 5s": 17, "O 2p": 12, "the rest": 71}}, "structure": {"cell": {"a": 5.53, "b": 9.587, "c": 11.031, "beta": 99.8}, "sites": [["Na", "4c", 0.25, 0.25, 0], ["Na", "4e", 0, 0.5853, 0.25], ["Na", "8f", 0.2369, 0.4212, 0.4998], ["Sn", "4e", 0, 0.2511, 0.25], ["Sn", "4e", 0, 0.9184, 0.25], ["O", "8f", 0.0954, 0.0847, 0.1438], ["O", "8f", 0.1472, 0.4009, 0.1431], ["O", "8f", 0.1488, 0.2304, 0.6444]], "relaxed_in": "r²SCAN", "starting_structure": "a calculated one from the Materials Cloud three-dimensional crystals database, as copied in the data set Massive Atomic Diversity"}, "ground_state": {"method": "r²SCAN", "program": "our DFT code", "energy_above_hull_meV_per_atom": 0, "magnetic_order": "none"}, "notes_on_the_results": {"notes": ["The rest of the states lies in shells that aren't named, such as most elements' outer s, or in no orbital, as between the atoms. At the conduction-band bottom it is so large that the named shells are a poor description. Most metals' empty p shells aren't projected on, so their neighbours' counts and shares take in part of that weight."]}, "run_times": {"this_property": ["Our DFT code, r²SCAN single point with density of states (24 atoms, 108 k-points, 720-point k-mesh for the density of states): 47 s on 16 vCPUs (AMD EPYC)."]}}